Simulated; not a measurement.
{"defect": "a vacancy of O", "place": "6.5 Å from the electrode's outer plane at interface 1, in the monoclinic HfO₂", "stack": "monoclinic HfO₂(010) between TiN(001) electrodes", "series": ["A vacancy of O (3-fold in the interior), in a stack of monoclinic HfO₂(010) between TiN(001) electrodes, by its depth"], "model": "The clean cell has 288 atoms and an area of 107 Å², with sides of 10.6 and 10.7 Å. It repeats the electrode and the oxide with no vacuum, so it's a shorted capacitor with two interfaces, whose outer planes of metal are 21.5 Å apart. The electrode is 5 atomic planes of rock-salt TiN(001). It's strained by +2.5% and −3.0% in the plane, to fit the oxide, which has r²SCAN's lattice. The oxide has its exact formula, with no further oxygen for the electrode. From interface 1 to 2, its planes of 8 cations have 12, 12, 16, 16, 16, 16, 13 and 11 O atoms before, between and after them. The electrode has drawn O outwards, so that the oxide's outer layers are rebuilt and have O vacancies of their own. The learned potential PET-MAD annealed its faces from 2200 K, with springs that kept the electrode whole and the layers from mixing. r²SCAN took the lowest of 3 such stacks, tried 14 local disturbances on it (none of the last round lowered it by over 0.06 eV), and relaxed its atoms and period. It is one model, and a real interface has many structures. ", "method": "Plane-wave PAW DFT, with waves that fade out about a cutoff of 510 eV and end at 561, a shifted 2×2×1 k-mesh and 0.2 eV of Gaussian smearing, extrapolated to none. The meta-GGA r²SCAN and the screened hybrid HSE06 each relaxed all the atoms, and the meta-GGA LAK is a single point on r²SCAN's structures. Each functional's last run had a search for lower electronic states, and a free spin unless a note says otherwise. A hybrid gives the oxide the widest gap of these, and is the least suited to the metal. The learned potential PET-MAD relaxed 9 starts at this site. r²SCAN relaxed 3 of the resulting forms and the unrelaxed site, and then the lowest with its ions moved as for a higher and a lower charge. HSE06 began from r²SCAN's lowest, from any near rival of another charge, from the unrelaxed site, and with those moves if a level lay near the Fermi level. Before r²SCAN's lowest form was chosen, another learned potential relaxed 64 distortions of the best so far, and r²SCAN relaxed 2 of the new forms that it gave. The lattice is the clean stack's. Every formation energy includes r²SCAN's step to a 4×4×1 mesh, which is −0.00 eV. The oxide's band edges are its bulk's in the same functional, lined up by the potential at its inner atoms. The cell is neutral, so any charge on the defect comes from the electrodes, whose Fermi level sets it. Every value is for this cell's 9.4 × 10¹³ defects per cm², with no correction to a lone defect. Inside the oxide that density favours smaller charges, lowers a positive defect's levels and raises a negative one's. No value has vibrations or temperature.", "known_errors": "Against 10 measured barriers for electrons, in stacks with stoichiometric interfaces, HSE06 was 1.34 eV off on average (42% of their size), mostly too low. That failed our check, as it did no better between like cases than predicting no change. Against 8 measured barriers for electrons, in stacks with oxidised interfaces, HSE06 was 0.80 eV off on average (25% of their size), mostly too low. That failed our check, as it did no better between like cases than predicting no change. A defect's shift of the barrier had the measured sign in 9 of 9 cases in HSE06, as a median over sites, though 7 of those medians were under 0.1 eV. No formation energy or size of a shift was checked. Where this model's barriers differ from a real gate's, a defect inside the oxide can take another charge there, and its energy differs by about its charge times that. In r²SCAN, doubling the cell's area (at one k-point) lowered the formation energies of charged defects inside the oxide by 0.07 to 0.21 eV in HfO₂ (four cases, averaging 3.5% of their mean size) and by 0.4 to 0.5 eV in SiO₂ (three, 23%). It moved two in amorphous Al₂O₃ by −0.1 and +0.7 eV, the second of which had rebuilt the small cell's glass, and two at an interface by up to 0.06 eV. A harder search, from other random starts, agreed within 0.02 eV in 22 of 23 sampled cases, and lowered one O vacancy in a glass by 1.4 eV (23%). Both used only PET-MAD. Further starts from another learned potential lowered 5 of 50 cases by over 0.1 eV, by a median of 0.4 eV (19%) and up to 4.8, and the method says whether this case had those. No search annealed, so a lower form can still be missed, above all in a glass.", "notes": ["The clean oxide has filled states of its own in its gap, 0.6 eV under the Fermi level in r²SCAN."], "conventions": "A formation energy exchanges atoms with O₂ molecules. Edges and peaks count from the Fermi level, and the near atoms' places from the defect, with z rising through the oxide from interface 1 to 2. The barrier runs from the Fermi level to the oxide's conduction edge, and HSE06's is for its own relaxed stack. The bands' shift fades towards a far electrode because the two are shorted. A peak is one in the density of Kohn–Sham states on the oxide's atoms near the defect, between −5 and +2.8 eV, and isn't a charge transition level. An orbital of both spins that lay wholly on those atoms would count as two states. The defect's charge state counts from the clean site, and is inferred from the count of electrons, the spin and the electrode's gain of Bader electrons, where those agree. Other charge states are given if they were found within 0.7 eV in r²SCAN, or 0.35 in HSE06. The electrode's gain is a tenth to four fifths of the charge, since the oxide's polarisation offsets part of it, and its outer layer can take part. The energy of moving this site's O atom elsewhere is the vacancy's formation energy plus that of the O in its new place, in a separate cell with r²SCAN's structure, so the two don't interact. A negative scavenging energy means that the electrode's interior would take it. An O that is added at the interface often takes another's site and pushes that one along it or into the oxide, so its energy depends on this model's structure.", "the_site_in_the_clean_stack_in_r²SCAN": [{"atom": "O164", "bonds_angstrom": ["Hf 2.01", "Hf 2.03", "Hf 2.15"], "bader_charge": -1.34}], "formation_energy_eV": {"HSE06": 6.3, "LAK": 6.5, "r²SCAN": 6.58}, "inferred_charge_state": {"HSE06": "0", "LAK": "0", "r²SCAN": "0"}, "scavenging_energies_eV": {"on an inner site of the electrode's N, which is pushed towards the interface or into it": {"HSE06": 6.67, "LAK": 6.76, "r²SCAN": 6.67}, "in a vacancy of N that the electrode already has": {"HSE06": 2.29, "LAK": 2.06, "r²SCAN": 2.01}}, "agreement_of_the_functionals": {"formation_energy": "the same sign in all, with a spread of 0.28 eV, or 4% of its mean size"}, "relaxed_structure": {"HSE06": {"bonds_angstrom": {"Hf180": {"O188": 2.05, "O165": 2.12, "O192": 2.14, "O170": 2.16, "O176": 2.18, "O195": 2.26}, "Hf156": {"O140": 1.91, "O142": 2.09, "O152": 2.1, "O168": 2.21, "O172": 2.23}, "Hf160": {"O152": 2.02, "O170": 2.05, "O150": 2.07, "O175": 2.1, "O166": 2.22, "O148": 2.7}}, "distances_across_the_vacancy_angstrom": {"Hf156–Hf160": {"now": 3.24, "clean": 3.31}, "Hf180–Hf160": {"now": 3.29, "clean": 3.41}, "Hf180–Hf156": {"now": 3.72, "clean": 3.86}}, "largest_move_of_a_host_atom_angstrom": {"within 5 Å": 0.1, "beyond": 0.05}, "near_atoms_angstrom": {"Hf180": [0.92, -0.91, 1.44], "Hf156": [0.01, 1.66, -1.09], "Hf160": [-1.61, -1.11, -0.67], "O170": [-0.43, -2.31, 0.51], "O152": [-1.33, 0.35, -2.04], "O176": [2.58, 0.26, 0.65], "O175": [-2.58, 0.13, 0.72], "O188": [0.93, 0.86, 2.47], "O150": [-0.46, -2.04, -2.12], "O172": [-1.31, 2.68, 0.39], "O168": [1.34, 2.8, 0.25], "O165": [2.2, -2.21, 0.35], "O140": [1.53, 1.6, -2.25], "Hf154": [1.05, -3.05, -1.23], "O192": [-0.32, -1.77, 2.96], "Hf183": [-2.59, 1.87, 1.86], "Hf159": [3.56, -0.73, -0.75], "O166": [-3.12, -2.35, 0.38], "O142": [-1.03, 3.1, -2.18], "O195": [2.34, -1.78, 2.97], "O148": [-3.49, -2.18, -2.27]}}, "r²SCAN": {"bonds_angstrom": {"Hf180": {"O188": 2.05, "O165": 2.12, "O192": 2.13, "O170": 2.16, "O176": 2.19, "O195": 2.26}, "Hf156": {"O140": 1.91, "O142": 2.1, "O152": 2.1, "O168": 2.2, "O172": 2.23}, "Hf160": {"O152": 2.03, "O170": 2.06, "O150": 2.07, "O175": 2.1, "O166": 2.22, "O148": 2.62}}, "distances_across_the_vacancy_angstrom": {"Hf156–Hf160": {"now": 3.25, "clean": 3.32}, "Hf180–Hf160": {"now": 3.3, "clean": 3.42}, "Hf180–Hf156": {"now": 3.7, "clean": 3.85}}, "largest_move_of_a_host_atom_angstrom": {"within 5 Å": 0.1, "beyond": 0.05}}}, "electrons": {"HSE06": {"oxide_edges_nearest_the_defect_in_the_clean_stack_eV": {"valence": -4.62}, "those_edges_as_the_layer_of_defects_shifts_them_eV": {"valence": -4.64, "conduction": 1.04}, "peaks_that_it_adds_in_that_gap": [{"eV": -1.54, "state": "filled", "states_on_the_near_atoms": 1.8, "mostly_on": ["Hf180", "Hf160", "Hf156"]}], "bader_electrons_gained_by_the_electrode": 0.0, "bader_charges": {"Hf180": 2.38, "Hf156": 2.43, "Hf160": 2.17}, "their_changes_from_the_clean_stack": {"Hf180": -0.39, "Hf156": -0.3, "Hf160": -0.57}, "spin_on_the_near_atoms_muB": 0.0, "shift_of_the_oxide's_bands_eV_by_distance_from_that_interface": {"5 Å": -0.02, "9 Å": -0.02, "12 Å": -0.01, "15 Å": 0.0, "17 Å": 0.0}}, "LAK": {"oxide_edges_nearest_the_defect_in_the_clean_stack_eV": {"valence": -3.96}, "those_edges_as_the_layer_of_defects_shifts_them_eV": {"valence": -3.98, "conduction": 0.83}, "peaks_that_it_adds_in_that_gap": [{"eV": -1.3, "state": "filled", "states_on_the_near_atoms": 1.8, "mostly_on": ["Hf180", "Hf156", "Hf160"]}], "bader_electrons_gained_by_the_electrode": 0.0, "bader_charges": {"Hf180": 2.34, "Hf156": 2.42, "Hf160": 2.22}, "their_changes_from_the_clean_stack": {"Hf180": -0.44, "Hf156": -0.32, "Hf160": -0.53}, "spin_on_the_near_atoms_muB": 0.0, "shift_of_the_oxide's_bands_eV_by_distance_from_that_interface": {"5 Å": -0.01, "9 Å": -0.01, "12 Å": 0.01, "15 Å": 0.01, "17 Å": 0.0}}, "r²SCAN": {"oxide_edges_nearest_the_defect_in_the_clean_stack_eV": {"valence": -3.81}, "those_edges_as_the_layer_of_defects_shifts_them_eV": {"valence": -3.82, "conduction": 0.76}, "peaks_that_it_adds_in_that_gap": [{"eV": -1.11, "state": "filled", "states_on_the_near_atoms": 1.7, "mostly_on": ["Hf180", "Hf156", "Hf160"]}], "bader_electrons_gained_by_the_electrode": 0.01, "bader_charges": {"Hf180": 2.3, "Hf156": 2.36, "Hf160": 2.21}, "their_changes_from_the_clean_stack": {"Hf180": -0.43, "Hf156": -0.33, "Hf160": -0.49}, "spin_on_the_near_atoms_muB": 0.0, "shift_of_the_oxide's_bands_eV_by_distance_from_that_interface": {"5 Å": -0.01, "9 Å": -0.01, "12 Å": 0.0, "15 Å": 0.0, "17 Å": 0.0}}}, "run_times": ["search of the defect's forms with the learned potential PET-MAD, 5 runs (287 to 289 atoms): 107 to 526 s each on 16 vCPUs (AMD EPYC).", "relaxation with r²SCAN, 19 runs (287 to 289 atoms): 193 to 729 s each on 16 vCPUs (AMD EPYC).", "single point with r²SCAN, 12 runs (287 to 289 atoms): 289 to 1,115 s each on 32 vCPUs (AMD EPYC).", "relaxation with r²SCAN, 8 runs (287 atoms): 783 to 1,821 s each on 32 vCPUs (AMD EPYC, Intel Xeon).", "relaxations with a learned potential, and not DFT, 5 runs (287 to 289 atoms): 9 to 16 s each on one shared H100.", "single point with HSE06, 6 runs (287 to 289 atoms): 215 to 312 s each on one H200.", "relaxation with HSE06, 4 runs (287 to 288 atoms): 38 to 93 s each on one H200.", "single point with HSE06 (287 atoms): 220 s on one H100.", "single point with LAK, 6 runs (287 to 289 atoms): 785 to 1,177 s each on 32 vCPUs (AMD EPYC, Intel Xeon).", "survey of an interstitial's places with the learned potential PET-MAD, 2 runs (289 atoms): 107 to 192 s each on 16 vCPUs (AMD EPYC).", "single point with PBEsol, 5 runs (287 to 289 atoms): 450 to 705 s each on 32 vCPUs (AMD EPYC)."]}